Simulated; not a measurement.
{"formula": "Sc2ZrRu", "space_group": "Immm", "property": "relaxed structure and formation energy", "method": {"name": "r²SCAN", "program": "dft", "known_error": "On alloys and other crystals with few anions or none in our tests, it missed measured formation enthalpies by 0.05 eV per atom and volumes by 1.5% on average. Its competing phases and elements may have used any of our builds. Put on one zero, their energies agreed within 0.13 meV per atom in nine of ten, but about one magnetic run in fifty ended in another state."}, "notes": ["A learned potential took the relaxation's first steps, and DFT finished it. No distortion of lower symmetry was looked for, except any that an order of spins or orbitals brings, so the crystal may be unstable against one.", "The hull is built from a list of measured and predicted phases of these elements, in the same method. Most of those were relaxed by a learned potential and then loosely by DFT, which in a few left the potential's cell as it was.", "In our tests the cohesive energies of 22 transition metals missed by 0.4 eV per atom on average, and a compound carries its elements' errors in proportion.", "The states at the Fermi level are averaged over about 0.1 eV.", "The formation energy is relative to hcp Sc (ferromagnetic in r²SCAN, unlike the real metal; the moments lower that metal by about 40 meV per Sc atom), ω-Zr (lower in r²SCAN than its usual form) and hcp Ru.", "Our list of phases has no other structure of this formula, so none was compared."], "values": {"formation_energy_eV_per_atom": -0.352, "energy_above_hull_meV_per_atom": 32, "cohesive_energy_eV_per_atom": 5.36, "band_gap_eV": 0.0, "states_at_fermi_level_per_eV_per_atom": 0.67, "unenhanced_sommerfeld_coefficient_mJ_per_K2_per_mol_of_atoms": 1.57, "density_g_per_cm3": 5.85, "volume_Å3_per_atom": 20.04, "magnetic_order": "none", "dimensions_of_bonding": 3, "is_polar": false, "nearest_neighbours_Å": {"Sc–Ru": 2.68, "Zr–Ru": 2.92}, "neighbours": {"Sc": "2 Ru at 2.68 Å (76° apart), 6 Sc (4 at 3.03 and 2 at 3.31 Å) and 4 Zr (2 at 3.20 and 2 at 3.36 Å)", "Zr": "4 Ru at 2.92 Å, 8 Sc (4 at 3.20 and 4 at 3.36 Å) and 2 Zr at 3.31 Å", "Ru": "4 Sc at 2.68 Å and 4 Zr at 2.92 Å"}, "shortest_distances_of_other_pairs_Å": {"Ru–Ru": 3.31}, "lowest_mixture_of_other_formulas": [{"formula": "Sc2Ru", "space_group": "I4/mmm", "share_of_atoms": 0.702, "formation_energy_eV_per_atom": -0.506, "structure_is_from": "OQMD"}, {"formula": "ScZr8", "space_group": "P6/mmm", "share_of_atoms": 0.266, "formation_energy_eV_per_atom": -0.02, "structure_is_by_analogy": true}, {"formula": "ScZr5Ru6", "space_group": "Cmmm", "share_of_atoms": 0.032, "formation_energy_eV_per_atom": -0.735, "structure_is_from": "Alexandria"}], "energy_above_that_mixture_meV_per_atom": 32}, "structure": {"cell": {"a": 3.309, "b": 4.812, "c": 10.069}, "sites": [["Sc", "4i", 0, 0, 0.2903], ["Zr", "2b", 0, 0.5, 0.5], ["Ru", "2d", 0.5, 0, 0.5]], "relaxed_in": "r²SCAN", "before_relaxation": {"source": "a calculated one from the Alexandria database", "space_group": "Immm", "cell": {"a": 3.31, "b": 4.823, "c": 10.069}, "sites": [["Sc", "4i", 0, 0, 0.2886], ["Zr", "2b", 0, 0.5, 0.5], ["Ru", "2d", 0.5, 0, 0.5]]}}, "notes_on_the_results": {"notes": ["No lower state came from starting with parallel or opposed spins."]}, "run_times": {"relaxation_and_ground_state": ["The learned potential PET-MAD, first guess at the structure, which DFT may not use (4 atoms): 14 s on 4 vCPUs (AMD EPYC).", "r²SCAN single point, 10 runs: from 4 s (4 atoms, 432 k-points, light settings) to 24 s (8 atoms, 216 k-points, spin-polarised, light settings) on 4 vCPUs, summing to 1.9 min.", "r²SCAN single point (8 atoms, 240 k-points, spin-polarised, light settings): 11 s on 16 vCPUs (Intel Xeon).", "r²SCAN relaxation (4 atoms, 480 k-points, 5 steps): 13 s on 4 vCPUs (Intel Xeon).", "r²SCAN relaxation (4 atoms, 2,560 k-points, 5 steps): 20 s on 16 vCPUs (Intel Xeon).", "r²SCAN single point with band energies (4 atoms, 540 k-points, bands at 408 k-points): 15 s on 4 vCPUs (Intel Xeon).", "Together these used 18 vCPU-minutes."]}}